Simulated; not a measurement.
{"defect": "a vacancy of O", "place": "9.6 Å from the electrode's outer plane at interface 1, in the amorphous ZrO₂", "stack": "amorphous ZrO₂ between Pt(111) electrodes", "series": ["A vacancy of O, in a stack of amorphous ZrO₂ between Pt(111) electrodes, by its depth", "A vacancy of O in the middle of the oxide, for amorphous ZrO₂ between electrodes, by the electrode"], "model": "The clean cell has 210 atoms and an area of 101 Å², with sides of 10.0 and 10.0 Å. It repeats the electrode and the oxide with no vacuum, so it's a shorted capacitor with two interfaces, whose outer planes of metal are 19.4 Å apart. The electrode is 5 atomic planes of fcc Pt(111). It has r²SCAN's lattice. The oxide has its exact formula, with no further oxygen for the electrode. So thin a glass lies partly in layers along the electrodes. In r²SCAN this glass's bands lie about 0.5 eV higher in its middle than near its faces, which a charged defect feels, and which the given edges average out. The learned potential PET-MAD melted the oxide and cooled it over 19 ps to its bulk's density, with springs that kept the electrode whole and the layers from mixing. r²SCAN took the lowest of 2 such stacks, tried 14 local disturbances on it (none of the last round lowered it by over 0.06 eV), and relaxed its atoms and period. It is one model, and a real interface has many structures. A barrier comes from a straight line through the oxide's inner potentials, extended towards the metal, though in a glass they can bend. ", "method": "Plane-wave PAW DFT, with waves that fade out about a cutoff of 510 eV and end at 561, a shifted 2×2×1 k-mesh and 0.2 eV of Gaussian smearing, extrapolated to none. The meta-GGA r²SCAN and the screened hybrid HSE06 each relaxed all the atoms, and the meta-GGA LAK is a single point on r²SCAN's structures. Each functional's last run had a search for lower electronic states, and a free spin unless a note says otherwise. A hybrid gives the oxide the widest gap of these, and is the least suited to the metal. The learned potential PET-MAD relaxed 11 starts at this site. r²SCAN relaxed 2 of the resulting forms and the unrelaxed site, and then the lowest with its ions moved as for a higher and a lower charge. HSE06 began from r²SCAN's lowest, from any near rival of another charge, from the unrelaxed site, and with those moves if a level lay near the Fermi level. Before r²SCAN's lowest form was chosen, another learned potential relaxed 64 distortions of the best so far, which gave no new form to try. The lattice is the clean stack's. Every formation energy includes r²SCAN's step to a 4×4×1 mesh, which is +0.00 eV. The oxide's band edges are its bulk's in the same functional, lined up by the potential at its inner atoms. A glass's lie in the tails of its bands. The cell is neutral, so any charge on the defect comes from the electrodes, whose Fermi level sets it. Every value is for this cell's 9.9 × 10¹³ defects per cm², with no correction to a lone defect. Inside the oxide that density favours smaller charges, lowers a positive defect's levels and raises a negative one's. No value has vibrations or temperature.", "known_errors": "Against 10 measured barriers for electrons, in stacks with stoichiometric interfaces, HSE06 was 1.34 eV off on average (42% of their size), mostly too low. That failed our check, as it did no better between like cases than predicting no change. Against 8 measured barriers for electrons, in stacks with oxidised interfaces, HSE06 was 0.80 eV off on average (25% of their size), mostly too low. That failed our check, as it did no better between like cases than predicting no change. A defect's shift of the barrier had the measured sign in 9 of 9 cases in HSE06, as a median over sites, though 7 of those medians were under 0.1 eV. No formation energy or size of a shift was checked. Where this model's barriers differ from a real gate's, a defect inside the oxide can take another charge there, and its energy differs by about its charge times that. In r²SCAN, doubling the cell's area (at one k-point) lowered the formation energies of charged defects inside the oxide by 0.07 to 0.21 eV in HfO₂ (four cases, averaging 3.5% of their mean size) and by 0.4 to 0.5 eV in SiO₂ (three, 23%). It moved two in amorphous Al₂O₃ by −0.1 and +0.7 eV, the second of which had rebuilt the small cell's glass, and two at an interface by up to 0.06 eV. A harder search, from other random starts, agreed within 0.02 eV in 22 of 23 sampled cases, and lowered one O vacancy in a glass by 1.4 eV (23%). Both used only PET-MAD. Further starts from another learned potential lowered 5 of 50 cases by over 0.1 eV, by a median of 0.4 eV (19%) and up to 4.8, and the method says whether this case had those. No search annealed, so a lower form can still be missed, above all in a glass.", "notes": ["In r²SCAN the bonding also changed over 5 Å from the defect (5 bonds), which is particular to this model, and the bands' shifts include that dipole.", "By a continuum model that is good to about a factor of two, with a charge of +2 its periodic copies raise the formation energy by roughly 0.2 eV, against a lone defect's between the same electrodes.", "With a free spin HSE06 makes a false magnet of this electrode (0.48 μB on its average atom), so its values here have no spin.", "With a free spin LAK makes a false magnet of this electrode (0.45 μB on its average atom), so its values here have no spin."], "conventions": "A formation energy exchanges atoms with O₂ molecules. Edges and peaks count from the Fermi level, and the near atoms' places from the defect, with z rising through the oxide from interface 1 to 2. The barrier runs from the Fermi level to the oxide's conduction edge, and HSE06's is for its own relaxed stack. The bands' shift fades towards a far electrode because the two are shorted. A peak is one in the density of Kohn–Sham states on the oxide's atoms near the defect, between −5 and +2.8 eV, and isn't a charge transition level. An orbital of both spins that lay wholly on those atoms would count as two states. The defect's charge state counts from the clean site, and is inferred from the count of electrons, the spin and the electrode's gain of Bader electrons, where those agree. Other charge states are given if they were found within 0.7 eV in r²SCAN, or 0.35 in HSE06. The electrode's gain is a tenth to four fifths of the charge, since the oxide's polarisation offsets part of it, and its outer layer can take part. The energy of moving this site's O atom elsewhere is the vacancy's formation energy plus that of the O in its new place, in a separate cell with r²SCAN's structure, so the two don't interact. A negative scavenging energy means that the electrode's interior would take it. An O that is added at the interface often takes another's site and pushes that one along it or into the oxide, so its energy depends on this model's structure.", "the_site_in_the_clean_stack_in_r²SCAN": [{"atom": "O106", "bonds_angstrom": ["Zr 2.09", "Zr 2.13", "Zr 2.22", "Zr 2.39"], "bader_charge": -1.33}], "formation_energy_eV": {"HSE06": 1.95, "LAK": 2.56, "r²SCAN": 2.53}, "inferred_charge_state": {"HSE06": "+2", "LAK": "+2", "r²SCAN": "+2"}, "scavenging_energies_eV": {"between the electrode's inner atoms": {"HSE06": 2.84, "LAK": 3.45, "r²SCAN": 3.43}}, "moving_its_O_to_the_nearer_interface_eV": {"HSE06": 0.56, "LAK": 1.22, "r²SCAN": 1.01}, "electron_barrier_of_the_clean_interface_eV": {"HSE06": 2.95, "LAK": 2.4, "r²SCAN": 2.41}, "agreement_of_the_functionals": {"formation_energy": "the same sign in all, with a spread of 0.61 eV, or 26% of its mean size"}, "relaxed_structure": {"HSE06": {"bonds_angstrom": {"Zr209": {"O77": 2.01, "O181": 2.05, "O171": 2.11, "O164": 2.15, "O175": 2.19, "O178": 2.26}, "Zr145": {"O180": 1.97, "O157": 2.01, "O201": 2.05, "O207": 2.1, "O144": 2.16, "O138": 2.33}, "Zr120": {"O207": 1.99, "O131": 2.0, "O92": 2.11, "O77": 2.13, "O108": 2.14, "O89": 2.18}, "Zr165": {"O181": 2.01, "O117": 2.04, "O138": 2.09, "O114": 2.12, "O140": 2.12, "O86": 2.22}}, "distances_across_the_vacancy_angstrom": {"Zr209–Zr165": {"now": 3.66, "clean": 3.33}, "Zr209–Zr120": {"now": 3.75, "clean": 3.37}, "Zr145–Zr120": {"now": 3.82, "clean": 3.41}, "Zr145–Zr165": {"now": 3.84, "clean": 3.55}, "Zr209–Zr145": {"now": 3.99, "clean": 3.75}, "Zr120–Zr165": {"now": 4.68, "clean": 4.16}}, "broken_bonds_angstrom": {"O89–Zr132": 2.86}, "largest_move_of_a_host_atom_angstrom": {"within 5 Å": 0.66, "beyond": 0.21}, "near_atoms_angstrom": {"O207": [0.38, 1.73, 0.19], "O77": [-1.9, 0.07, -1.11], "Zr145": [1.08, 0.66, 1.86], "O181": [0.27, -2.24, -0.31], "Zr209": [-1.64, -1.59, 0.0], "O138": [2.5, -0.44, 0.38], "Zr120": [-1.35, 2.08, -0.71], "Zr165": [1.75, -1.36, -1.34], "O201": [-0.03, -0.97, 2.4], "O117": [0.38, -0.72, -2.71], "O105": [1.92, 1.5, -1.87], "O164": [-2.51, -0.73, 1.76], "O92": [-0.91, 1.73, -2.75], "O131": [-2.64, 2.1, 0.81], "O180": [-0.02, 1.72, 3.11], "O144": [2.5, 2.25, 1.53], "Zr78": [2.04, 3.07, -0.29], "O178": [-1.61, -2.94, -1.81], "O175": [-1.51, -3.54, 0.98], "O157": [2.29, 0.04, 3.35], "O114": [1.51, -3.16, -2.43], "O171": [-3.6, -2.33, -0.25], "O86": [3.28, -2.74, -0.49], "O140": [3.31, -0.76, -2.64], "O89": [-3.21, 2.4, -1.8], "O108": [-1.06, 4.08, -1.43]}}, "r²SCAN": {"bonds_angstrom": {"Zr209": {"O77": 2.0, "O181": 2.05, "O171": 2.13, "O164": 2.14, "O175": 2.24, "O178": 2.32}, "Zr145": {"O180": 1.98, "O157": 2.02, "O201": 2.06, "O207": 2.1, "O144": 2.16, "O138": 2.32}, "Zr120": {"O207": 1.99, "O131": 2.0, "O92": 2.1, "O77": 2.15, "O108": 2.15, "O89": 2.2}, "Zr165": {"O181": 2.01, "O117": 2.03, "O138": 2.1, "O140": 2.12, "O114": 2.13, "O86": 2.23}}, "distances_across_the_vacancy_angstrom": {"Zr209–Zr165": {"now": 3.65, "clean": 3.32}, "Zr209–Zr120": {"now": 3.75, "clean": 3.39}, "Zr145–Zr120": {"now": 3.83, "clean": 3.43}, "Zr145–Zr165": {"now": 3.81, "clean": 3.54}, "Zr209–Zr145": {"now": 3.92, "clean": 3.73}, "Zr120–Zr165": {"now": 4.73, "clean": 4.16}}, "new_bonds_between_host_atoms_angstrom": {"Pt63–Zr90": 3.22, "Pt67–Zr90": 3.42, "Zr132–O194": 2.82}, "broken_bonds_angstrom": {"O85–Zr122": 3.0, "O89–Zr132": 2.86, "Zr90–O177": 3.0}, "largest_move_of_a_host_atom_angstrom": {"within 5 Å": 0.75, "beyond": 0.46}}}, "electrons": {"HSE06": {"oxide_edges_nearest_the_defect_in_the_clean_stack_eV": {"valence": -2.05, "conduction": 3.01}, "those_edges_as_the_layer_of_defects_shifts_them_eV": {"valence": -2.65, "conduction": 2.42}, "peaks_that_it_adds_in_that_gap": "none found", "bader_electrons_gained_by_the_electrode": 0.83, "bader_charges": {"Zr209": 2.7, "Zr145": 2.72, "Zr120": 2.69, "Zr165": 2.7}, "their_changes_from_the_clean_stack": {"Zr209": -0.02, "Zr145": -0.03, "Zr120": -0.01, "Zr165": 0.0}, "shift_of_the_oxide's_bands_eV_by_distance_from_that_interface": {"4 Å": -0.32, "6 Å": -0.54, "10 Å": -0.61, "13 Å": -0.51, "16 Å": -0.33}}, "LAK": {"oxide_edges_nearest_the_defect_in_the_clean_stack_eV": {"valence": -1.6, "conduction": 2.49}, "those_edges_as_the_layer_of_defects_shifts_them_eV": {"valence": -2.09, "conduction": 2.0}, "peaks_that_it_adds_in_that_gap": "none found", "bader_electrons_gained_by_the_electrode": 0.8, "bader_charges": {"Zr209": 2.68, "Zr145": 2.71, "Zr120": 2.68, "Zr165": 2.69}, "their_changes_from_the_clean_stack": {"Zr209": -0.04, "Zr145": -0.03, "Zr120": -0.01, "Zr165": 0.0}, "shift_of_the_oxide's_bands_eV_by_distance_from_that_interface": {"4 Å": -0.27, "6 Å": -0.42, "10 Å": -0.5, "13 Å": -0.42, "16 Å": -0.27}}, "r²SCAN": {"oxide_edges_nearest_the_defect_in_the_clean_stack_eV": {"valence": -1.49, "conduction": 2.5}, "those_edges_as_the_layer_of_defects_shifts_them_eV": {"valence": -1.99, "conduction": 2.01}, "peaks_that_it_adds_in_that_gap": "none found", "bader_electrons_gained_by_the_electrode": 0.77, "bader_charges": {"Zr209": 2.65, "Zr145": 2.67, "Zr120": 2.64, "Zr165": 2.65}, "their_changes_from_the_clean_stack": {"Zr209": -0.03, "Zr145": -0.03, "Zr120": -0.01, "Zr165": 0.0}, "spin_on_the_near_atoms_muB": 0.0, "shift_of_the_oxide's_bands_eV_by_distance_from_that_interface": {"4 Å": -0.27, "6 Å": -0.43, "10 Å": -0.51, "13 Å": -0.43, "16 Å": -0.27}}}, "run_times": ["search of the defect's forms with the learned potential PET-MAD, 3 runs (209 to 211 atoms): 143 to 265 s each on 16 vCPUs (AMD EPYC, Intel Xeon).", "relaxation with r²SCAN, 13 runs (210 to 211 atoms): 99 to 433 s each on 16 vCPUs (AMD EPYC, Intel Xeon).", "single point with r²SCAN, 6 runs (209 to 211 atoms): 164 to 1,660 s each on 32 vCPUs (AMD EPYC, Intel Xeon).", "relaxation with r²SCAN, 5 runs (209 atoms): 402 to 2,198 s each on 32 vCPUs (AMD EPYC, Intel Xeon).", "relaxations with a learned potential, and not DFT, 3 runs (209 to 211 atoms): 6 to 15 s each on one shared H100.", "single point with r²SCAN, 2 runs (209 to 211 atoms): 14 s each on one H100.", "relaxation with r²SCAN (210 atoms): 18 s on one H100.", "single point with HSE06, 3 runs (210 to 211 atoms): 60 to 302 s each on one H200.", "relaxation with HSE06, 3 runs (209 to 210 atoms): 28 to 47 s each on one H100.", "single point with HSE06, 3 runs (209 to 211 atoms): 62 to 64 s each on one H100.", "single point with LAK (210 atoms): 1,994 s on 32 vCPUs (AMD EPYC).", "single point with LAK, 2 runs (210 to 211 atoms): 333 to 468 s each on 16 vCPUs (AMD EPYC).", "single point with LAK, 2 runs (209 to 211 atoms): 19 to 20 s each on one H100.", "survey of an interstitial's places with the learned potential PET-MAD, 2 runs (211 atoms): 93 to 127 s each on 16 vCPUs (AMD EPYC).", "single point with PBEsol, 2 runs (210 to 211 atoms): 248 to 423 s each on 32 vCPUs (AMD EPYC).", "single point with PBEsol (211 atoms): 27 s on one H100."]}